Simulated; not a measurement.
{"material": "amorphous SiO₂/largely crystalline HfO₂ with an oxide layer of 50% Ce and 50% Te", "family": "dipole layers between amorphous silica and largely crystalline hafnia", "design": {"dopant": "Ce", "codopant": "Te", "share": 50}, "added_cations_1e14_per_cm2": {"Ce": 3.63, "Te": 3.63}, "method": "Learned potentials made this structure. NEP89 quenched the two films, and PET-MAD relaxed them, and then, with every mass set to 25 u, melted the middle of the stack at 5000 K, held it at 3200 K for 4.5 ps, cooled it to 1400 K in 9 ps and then to 100 K, and relaxed it. r²SCAN at 500 eV (PAW, Γ point, dipole correction) then relaxed it for up to 12 steps, towards 0.12 eV/Å. Atoms tagged 0 stayed where the potentials put them, and those tagged 2 moved as one body. The undoped stacks' and crystalline oxides' values were calculated beforehand in the DFT code, with the same PAW files. A threshold shift is the vacuum step of a blank, which is the same stack with a layer of HfO₂, less this stack's.", "check_against_measurements": "This method missed its check: for six elements, differences between mean shifts were 0.32 V off, where 0.25 was allowed and predicting no change gives 0.44. That supports a large change's direction, and not its size. The other quantities are unchecked. No measured shift was compared for Ce. No measured shift was compared for Te.", "limits": "There is no silicon channel, gate metal or fixed charge, and the layer was put at the interface by hand. The potentials have no explicit long-range electrostatics. PET-MAD's energies favour large dipoles more than r²SCAN's do, so it probably exaggerates differences between layers. The slab's free faces can set its gap. The melt's height is fixed by an assumed volume for each oxide, which the added thickness mostly repeats.", "note": "This is one small glass. Its step scatters from glass to glass by 0.6 to 1.2 V, depending on the layer, so only the mean of many is a prediction. A state's shares are as the DFT code divides it among the atoms, and another division would give other shares.", "zero_of_the_shifts": "The blank only adds HfO₂ to HfO₂, which should shift nothing, yet its vacuum step lies 0.26 ± 0.05 V from that of the stack with no layer, for an unknown cause. So the zero of these shifts is unsure by about that much, and those from the blank were mostly more negative than the measured ones.", "threshold_shift_of_all_cells_V": {"mean": -0.607, "standard_error": 0.07, "cells": 121, "mean_from_the_stack_with_no_layer": -0.352}, "r2SCAN": {"vacuum_step_hafnia_less_silica_eV": -0.925, "slab_gap_eV": 1.972, "highest_filled_state_shares": {"O": 0.87, "Si": 0.0, "Hf": 0.01, "Te": 0.05, "Ce": 0.07}, "lowest_empty_state_shares": {"O": 0.04, "Si": 0.0, "Hf": 0.0, "Te": 0.0, "Ce": 0.96}, "threshold_shift_V": -0.715, "largest_force_left_eV_per_angstrom": 0.078, "dopants": {"Ce": {"effective_coordination_number": 4.6, "oxygen_bond_angstrom": 2.217, "share_of_its_oxygens_on_Si": 0.06, "share_of_its_oxygens_on_Hf": 0.56}, "Te": {"effective_coordination_number": 3.1, "oxygen_bond_angstrom": 1.902, "share_of_its_oxygens_on_Si": 0.38, "share_of_its_oxygens_on_Hf": 0.23}}, "Si_O_Si_bridges": 45, "oxygens_on_one_Si": 6, "O_O_bonds": 0}, "HSE06_on_that_structure": {"vacuum_step_hafnia_less_silica_eV": -1.02, "slab_gap_eV": 3.496}, "structure_from_the_learned_potentials": {"cell_angstrom": [10.5, 10.5, 30.0], "elements": "O O Si O Si O Si O O O O Si O Si O O Si O O O O O O Si O O O O Si O O O Si Si Si O O Si O O Si O Si O O Si Si O O Si O Si Si O Si Si O O O O O O O O O O O Si O O Si Si O O Hf Hf O O O Hf Hf O O O O Hf Hf O Hf O Hf Hf O O O O O O O Hf Hf O O O O O O O O O Hf Hf O O O Hf Hf O O Hf O Hf O O O O Hf O Hf Hf O Hf Hf O O O O O Hf O Hf O O O O Te O O Te O O Ce Ce O O O O Te Ce O O O Te Ce O O O O", "tags": "000011001110110101010000001100001000010110110011101011110100011001001010111221221112122122212111212211112111122112121222212221112221122212121221111111111111111111111111", "positions_angstrom": [[2.664, 7.051, 7.585], [5.564, 3.476, 8.056], [6.219, 0.589, 7.086], [2.446, 10.055, 8.996], [6.403, 2.039, 13.542], [8.203, 10.191, 10.414], [6.163, 3.412, 6.556], [1.375, 8.033, 5.552], [8.4, 10.22, 15.363], [6.382, 6.91, 10.007], [2.594, 7.566, 12.405], [8.824, 4.387, 7.374], [5.099, 6.534, 12.272], [3.957, 2.646, 11.892], [7.292, 1.156, 8.198], [1.547, 5.446, 11.211], [5.41, 6.345, 6.062], [3.631, 6.928, 10.036], [6.736, 7.254, 5.753], [2.419, 4.734, 14.887], [0.376, 8.959, 7.804], [8.032, 5.595, 8.054], [9.531, 3.603, 8.614], [0.558, 3.048, 8.636], [3.46, 4.846, 8.635], [6.916, 9.828, 6.352], [5.112, 2.92, 13.013], [5.948, 0.916, 10.328], [0.179, 8.973, 6.205], [4.008, 6.889, 5.368], [3.392, 2.081, 8.657], [5.607, 4.732, 5.739], [1.222, 3.858, 11.452], [7.649, 8.38, 6.544], [3.836, 6.4, 8.512], [9.908, 4.815, 6.233], [5.872, 1.86, 6.089], [9.569, 10.13, 11.313], [5.21, 6.528, 7.661], [1.266, 7.855, 10.089], [9.005, 2.422, 11.945], [7.77, 8.082, 8.154], [5.925, 7.645, 11.367], [8.923, 6.858, 10.353], [9.162, 8.438, 5.906], [3.307, 0.58, 8.034], [7.838, 6.819, 9.174], [0.242, 10.172, 10.224], [4.822, 1.696, 19.051], [0.934, 4.253, 6.128], [2.465, 3.216, 12.305], [4.21, 3.451, 8.92], [7.47, 1.025, 9.806], [3.873, 1.003, 11.751], [1.082, 9.228, 9.232], [5.275, 0.17, 11.594], [0.987, 2.714, 5.506], [4.438, 3.41, 10.542], [1.383, 4.032, 7.657], [1.86, 5.415, 5.495], [4.829, 0.07, 7.782], [1.209, 3.02, 10.079], [8.271, 2.28, 10.484], [2.594, 0.757, 6.579], [7.766, 3.491, 6.574], [9.684, 0.97, 12.231], [0.278, 0.039, 5.699], [2.464, 6.873, 5.965], [5.132, 9.076, 11.302], [0.528, 1.597, 7.888], [2.249, 6.907, 10.927], [1.073, 1.298, 6.358], [7.238, 5.173, 18.839], [2.031, 5.194, 18.867], [8.668, 5.255, 20.447], [2.434, 8.748, 24.211], [0.963, 8.752, 22.817], [2.324, 0.073, 20.689], [8.934, 8.76, 22.61], [2.436, 1.747, 24.21], [9.052, 8.668, 20.533], [1.077, 0.264, 17.021], [7.709, 10.33, 20.295], [1.288, 10.5, 24.632], [6.851, 7.286, 17.11], [2.435, 5.245, 24.208], [10.351, 3.498, 23.095], [4.816, 3.539, 20.907], [7.688, 5.25, 24.195], [3.733, 6.997, 24.581], [5.098, 6.999, 23.105], [3.461, 1.789, 20.547], [3.732, 10.498, 24.586], [7.555, 3.489, 20.699], [5.129, 8.773, 19.044], [0.931, 3.828, 17.024], [8.934, 1.749, 22.613], [2.331, 7.141, 20.387], [0.966, 5.247, 22.812], [5.096, 10.499, 23.108], [3.338, 5.35, 20.543], [7.222, 8.008, 12.286], [6.612, 10.286, 17.249], [2.93, 6.782, 17.036], [3.68, 8.753, 22.625], [8.37, 7.289, 14.475], [9.986, 6.907, 21.027], [9.718, 8.861, 12.33], [7.328, 1.893, 18.791], [6.21, 8.75, 22.812], [5.099, 3.498, 23.105], [0.761, 3.529, 19.158], [6.21, 0.517, 12.892], [6.212, 1.747, 22.818], [10.082, 3.473, 20.932], [10.353, 6.999, 23.094], [3.58, 8.801, 20.456], [8.985, 7.002, 24.563], [6.542, 10.497, 24.63], [7.687, 8.75, 24.197], [8.938, 5.251, 22.61], [6.06, 6.923, 18.97], [1.288, 3.499, 24.632], [8.983, 0.002, 24.573], [3.684, 1.746, 22.624], [4.871, 0.012, 20.979], [0.884, 10.491, 19.219], [9.831, 4.946, 18.883], [7.69, 1.748, 24.201], [10.35, 0.002, 23.098], [3.732, 3.494, 24.581], [6.08, 0.104, 19.171], [8.714, 1.784, 20.454], [6.212, 5.25, 22.811], [6.543, 3.502, 24.626], [1.29, 6.996, 24.626], [4.829, 6.998, 20.963], [8.983, 3.5, 24.566], [1.508, 7.235, 18.379], [3.684, 5.245, 22.625], [6.009, 3.536, 19.176], [0.966, 1.75, 22.816], [6.544, 7.001, 24.625], [10.13, 0.04, 20.963], [2.847, 2.345, 15.905], [8.908, 7.14, 12.576], [10.102, 1.725, 18.951], [10.452, 6.887, 17.136], [3.915, 6.969, 13.716], [2.261, 3.467, 20.631], [7.82, 2.719, 13.012], [9.001, 5.597, 16.702], [3.456, 4.719, 16.945], [10.358, 8.769, 19.021], [4.664, 5.383, 19.007], [2.418, 9.076, 18.706], [8.536, 3.496, 16.503], [2.852, 0.87, 17.011], [6.998, 8.796, 15.528], [4.797, 8.456, 14.346], [7.619, 7.269, 20.169], [10.175, 5.049, 14.86], [0.9, 3.636, 15.116], [8.011, 1.51, 16.571], [6.466, 1.902, 15.117], [5.188, 3.689, 17.258], [2.266, 1.796, 18.698], [10.214, 3.56, 12.067]]}, "structure_after_r2SCAN": {"cell_angstrom": [10.5, 10.5, 30.0], "elements": "O O Si O Si O Si O O O O Si O Si O O Si O O O O O O Si O O O O Si O O O Si Si Si O O Si O O Si O Si O O Si Si O O Si O Si Si O Si Si O O O O O O O O O O O Si O O Si Si O O Hf Hf O O O Hf Hf O O O O Hf Hf O Hf O Hf Hf O O O O O O O Hf Hf O O O O O O O O O Hf Hf O O O Hf Hf O O Hf O Hf O O O O Hf O Hf Hf O Hf Hf O O O O O Hf O Hf O O O O Te O O Te O O Ce Ce O O O O Te Ce O O O Te Ce O O O O", "tags": "000011001110110101010000001100001000010110110011101011110100011001001010111221221112122122212111212211112111122112121222212221112221122212121221111111111111111111111111", "positions_angstrom": [[2.664, 7.051, 7.585], [5.564, 3.476, 8.056], [6.219, 0.589, 7.086], [2.446, 10.055, 8.996], [6.37, 2.08, 13.522], [8.185, 10.264, 10.422], [6.163, 3.412, 6.556], [1.375, 8.033, 5.552], [8.448, 10.528, 14.96], [6.368, 6.906, 9.986], [2.557, 7.604, 12.379], [8.824, 4.387, 7.374], [5.105, 6.644, 12.287], [3.92, 2.674, 11.882], [7.292, 1.156, 8.198], [1.54, 5.47, 11.143], [5.41, 6.345, 6.062], [3.625, 6.949, 10.027], [6.736, 7.254, 5.753], [2.107, 5.11, 14.462], [0.376, 8.959, 7.804], [8.032, 5.595, 8.054], [9.531, 3.603, 8.614], [0.558, 3.048, 8.636], [3.46, 4.846, 8.635], [6.916, 9.828, 6.352], [5.088, 2.955, 12.987], [5.915, 0.985, 10.32], [0.179, 8.973, 6.205], [4.008, 6.889, 5.368], [3.392, 2.081, 8.657], [5.607, 4.732, 5.739], [1.211, 3.896, 11.408], [7.649, 8.38, 6.544], [3.836, 6.4, 8.512], [9.908, 4.815, 6.233], [5.872, 1.86, 6.089], [9.568, 10.211, 11.285], [5.21, 6.528, 7.661], [1.244, 7.882, 10.08], [8.974, 2.495, 11.904], [7.77, 8.082, 8.154], [5.908, 7.703, 11.313], [8.909, 6.874, 10.344], [9.162, 8.438, 5.906], [3.307, 0.58, 8.034], [7.826, 6.818, 9.168], [0.224, 10.22, 10.183], [4.657, 2.071, 18.533], [0.934, 4.253, 6.128], [2.43, 3.244, 12.279], [4.21, 3.451, 8.92], [7.438, 1.078, 9.806], [3.836, 1.032, 11.746], [1.072, 9.251, 9.228], [5.236, 0.208, 11.565], [0.987, 2.714, 5.506], [4.421, 3.432, 10.537], [1.383, 4.032, 7.657], [1.86, 5.415, 5.495], [4.829, 0.07, 7.782], [1.212, 3.008, 10.071], [8.21, 2.358, 10.466], [2.594, 0.757, 6.579], [7.766, 3.491, 6.574], [9.705, 1.07, 12.168], [0.278, 0.039, 5.699], [2.464, 6.873, 5.965], [5.109, 9.129, 11.208], [0.528, 1.597, 7.888], [2.235, 6.936, 10.907], [1.073, 1.298, 6.358], [7.044, 5.573, 18.388], [1.825, 5.619, 18.421], [8.464, 5.682, 19.995], [2.249, 9.154, 23.743], [0.778, 9.157, 22.349], [2.15, 0.477, 20.246], [8.749, 9.165, 22.142], [2.251, 2.152, 23.742], [8.856, 9.073, 20.068], [0.797, 0.72, 16.56], [7.518, 10.757, 19.928], [1.103, 10.906, 24.164], [6.622, 7.6, 16.647], [2.25, 5.65, 23.74], [10.167, 3.904, 22.627], [4.65, 3.916, 20.424], [7.504, 5.656, 23.727], [3.548, 7.403, 24.113], [4.913, 7.405, 22.637], [3.314, 2.182, 20.067], [3.547, 10.904, 24.118], [7.369, 3.903, 20.245], [4.942, 9.186, 18.566], [0.77, 4.182, 16.644], [8.75, 2.155, 22.145], [2.16, 7.569, 19.901], [0.782, 5.653, 22.344], [4.911, 10.904, 22.64], [3.152, 5.765, 20.079], [7.219, 8.128, 12.18], [6.849, 10.463, 17.01], [2.763, 7.187, 16.571], [3.495, 9.158, 22.157], [8.28, 7.529, 14.378], [9.796, 7.32, 20.552], [9.717, 8.951, 12.302], [7.167, 2.279, 18.361], [6.025, 9.156, 22.344], [4.914, 3.904, 22.637], [0.569, 3.941, 18.728], [6.182, 0.543, 12.872], [6.027, 2.153, 22.35], [9.903, 3.866, 20.48], [10.168, 7.405, 22.626], [3.403, 9.219, 19.983], [8.8, 7.408, 24.095], [6.357, 10.903, 24.162], [7.502, 9.156, 23.729], [8.753, 5.657, 22.142], [5.844, 7.315, 18.498], [1.103, 3.905, 24.164], [8.798, 0.408, 24.105], [3.499, 2.152, 22.156], [4.702, 0.43, 20.505], [0.699, 10.893, 18.793], [9.622, 5.335, 18.446], [7.505, 2.154, 23.733], [10.165, 0.408, 22.63], [3.547, 3.9, 24.113], [5.951, 0.496, 18.726], [8.52, 2.2, 20.028], [6.027, 5.656, 22.343], [6.358, 3.908, 24.158], [1.106, 7.402, 24.158], [4.645, 7.406, 20.488], [8.798, 3.906, 24.098], [1.331, 7.649, 17.891], [3.499, 5.651, 22.156], [5.844, 3.914, 18.695], [0.781, 2.156, 22.348], [6.359, 7.407, 24.156], [9.959, 0.441, 20.499], [2.634, 2.717, 15.448], [8.887, 7.251, 12.529], [9.898, 2.117, 18.495], [10.268, 7.246, 16.712], [3.899, 7.15, 13.688], [2.1, 3.863, 20.148], [7.803, 2.746, 13.003], [8.728, 5.988, 16.312], [3.229, 5.07, 16.518], [10.148, 9.203, 18.541], [4.464, 5.765, 18.545], [2.226, 9.514, 18.225], [8.484, 3.758, 16.126], [2.597, 1.24, 16.533], [6.921, 9.236, 15.155], [4.651, 8.751, 14.124], [7.432, 7.687, 19.665], [9.913, 5.389, 14.503], [0.635, 3.986, 14.767], [8.258, 1.748, 16.317], [6.417, 1.917, 15.093], [5.021, 4.145, 16.77], [2.096, 2.162, 18.23], [10.173, 3.65, 11.985]]}, "run_times": ["melt and quench of 2 cells with the learned potential PET-MAD, 64 runs (168 atoms): 3,313 to 7,117 s each on 4 vCPUs (AMD EPYC).", "r²SCAN relaxation, 127 runs (168 atoms): 425 to 18,325 s each on 16 vCPUs (AMD EPYC, Intel Xeon).", "HSE06 single point, 4 runs (168 atoms): 764 to 3,109 s each on 16 vCPUs (AMD EPYC, Intel Xeon)."]}